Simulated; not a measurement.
{"series": "added Cl, on bare Cu(110)", "what_changes": "the coverage", "about": "These values are gathered from the members' own records, and the series may have further members that aren't given here. A pair of members is compared in the methods that have both. The methods disagree on it if two put it in opposite orders, each by more than any stated margin, and it's otherwise too close to tell if one is within that margin. Signs are counted likewise. A percentage is null where the mean size is within the margin. Agreement between methods doesn't show that they're right.", "quantities": [{"quantity": "the mean energy of 1/2 Cl₂(g) → Cl(surface), in eV", "methods_and_checks": ["r²SCAN+rVV10, on the lowest structures that a search on learned potentials and DFT's relaxations found. A mean or a change counts from the starting surface. RPBE and rev-vdW-DF2 are single points on the r²SCAN+rVV10 structures and lattice, and of those only rev-vdW-DF2 has dispersion. The cell keeps the untreated lattice, so a modified layer can be strained. Energies have no zero-point, thermal or spin–orbit terms, and none is a barrier. Against measurements, r²SCAN+rVV10 overbound atoms on metals by a mean 12% of their bonds (28% for halogens), where RPBE erred by 5%, and its shifts of levels were off by 38%. Both missed our marks."], "members": [{"member": "1.4 per nm², or 1/8 for each (1×1) cell of the unreconstructed face", "note": "The added atoms lie on the surface, and break none of its back bonds.", "r²SCAN+rVV10": -2.54, "RPBE": -1.84, "rev-vdW-DF2": -2.18}, {"member": "2.8 per nm², or 1/4 for each (1×1) cell of the unreconstructed face", "note": "The added atoms lie on the surface, and break none of its back bonds.", "r²SCAN+rVV10": -2.56, "RPBE": -1.84, "rev-vdW-DF2": -2.2}, {"member": "5.6 per nm², or 1/2 for each (1×1) cell of the unreconstructed face", "note": "The added atoms lie on the surface, and break none of its back bonds.", "r²SCAN+rVV10": -2.57, "RPBE": -1.85, "rev-vdW-DF2": -2.23}, {"member": "8.4 per nm², or 3/4 for each (1×1) cell of the unreconstructed face", "note": "The added atoms lie on the surface, and break none of its back bonds.", "r²SCAN+rVV10": -2.33, "RPBE": -1.48, "rev-vdW-DF2": -1.98}, {"member": "11.2 per nm², or 1 for each (1×1) cell of the unreconstructed face", "note": "Back bonds broken in the cell: 10. Added atoms that lie beneath a neighbour: 1. Atoms other than H, N, O, S and halogens that lie over 1.2 Å from the starting places that they best match: 2 Cu (up to 3.9 Å; 1 lifted by over 1.5 Å, and at most 2.4). New bonds among the surface's own atoms: 4 Cu–Cu.", "r²SCAN+rVV10": -1.99, "RPBE": -1.18, "rev-vdW-DF2": -1.68}, {"member": "16.7 per nm², or 3/2 for each (1×1) cell of the unreconstructed face", "note": "Back bonds broken in the cell: 34. Added atoms that lie beneath a neighbour: 4. Atoms other than H, N, O, S and halogens that lie over 1.2 Å from the starting places that they best match: 6 Cu (up to 5.4 Å; 6 lifted by over 1.5 Å, and at most 5.2). New bonds among the surface's own atoms: 9 Cu–Cu.", "r²SCAN+rVV10": -1.74, "RPBE": -1.12, "rev-vdW-DF2": -1.49}], "agreement": {"margin": 0.03, "all methods": {"on_each_member's_sign": {"agree": 6, "disagree": 0}, "on_each_pair's_order": {"agree": 12, "disagree": 0, "too_close_to_tell": 3}}, "RPBE against r²SCAN+rVV10": {"on_each_member's_sign": {"agree": 6, "disagree": 0}, "on_each_pair's_order": {"agree": 12, "disagree": 0, "too_close_to_tell": 3}, "mean_difference": 0.737, "mean_absolute_difference_as_percent_of_the_mean_size": 32.2, "mean_absolute_difference_in_changes_between_members_as_percent_of_their_mean_size": 24.4}, "rev-vdW-DF2 against r²SCAN+rVV10": {"on_each_member's_sign": {"agree": 6, "disagree": 0}, "on_each_pair's_order": {"agree": 12, "disagree": 0, "too_close_to_tell": 3}, "mean_difference": 0.328, "mean_absolute_difference_as_percent_of_the_mean_size": 14.3, "mean_absolute_difference_in_changes_between_members_as_percent_of_their_mean_size": 11.7}}}, {"quantity": "the change of the work function, in eV", "methods_and_checks": [{"for": ["1.4 per nm², or 1/8 for each (1×1) cell of the unreconstructed face", "2.8 per nm², or 1/4 for each (1×1) cell of the unreconstructed face", "5.6 per nm², or 1/2 for each (1×1) cell of the unreconstructed face", "8.4 per nm², or 3/4 for each (1×1) cell of the unreconstructed face"], "about": "r²SCAN+rVV10, on the lowest structures that a search on learned potentials and DFT's relaxations found. A mean or a change counts from the starting surface. RPBE and rev-vdW-DF2 are single points on the r²SCAN+rVV10 structures and lattice, and of those only rev-vdW-DF2 has dispersion. The cell keeps the untreated lattice, so a modified layer can be strained. Energies have no zero-point, thermal or spin–orbit terms, and none is a barrier. Against measurements, r²SCAN+rVV10 overbound atoms on metals by a mean 12% of their bonds (28% for halogens), where RPBE erred by 5%, and its shifts of levels were off by 38%. Both missed our marks."}, {"for": ["11.2 per nm², or 1 for each (1×1) cell of the unreconstructed face", "16.7 per nm², or 3/2 for each (1×1) cell of the unreconstructed face"], "about": "r²SCAN+rVV10, on the lowest structures that a search on learned potentials and DFT's relaxations found. A mean or a change counts from the starting surface. RPBE and rev-vdW-DF2 are single points on the r²SCAN+rVV10 structures and lattice, and of those only rev-vdW-DF2 has dispersion. The cell keeps the untreated lattice, so a modified layer can be strained. Energies have no zero-point, thermal or spin–orbit terms, and none is a barrier. Against measurements, r²SCAN+rVV10 overbound atoms on metals by a mean 12% of their bonds (28% for halogens), where RPBE erred by 5%, and its shifts of levels were off by 38%. Both missed our marks. A rebuilt layer's shift of levels depends on the structure that its search ended in, which all the methods share. In 76 such layers a second search moved it by a mean 22% (0.24 eV) in r²SCAN+rVV10, and by up to 2 eV, with a change of sign. It moved 78 plain overlayers' shifts by a mean 4%, and seven of those by 0.05 to 0.5 eV."}], "members": [{"member": "1.4 per nm², or 1/8 for each (1×1) cell of the unreconstructed face", "r²SCAN+rVV10": 0.47, "RPBE": 0.48, "rev-vdW-DF2": 0.44}, {"member": "2.8 per nm², or 1/4 for each (1×1) cell of the unreconstructed face", "r²SCAN+rVV10": 0.82, "RPBE": 0.83, "rev-vdW-DF2": 0.75}, {"member": "5.6 per nm², or 1/2 for each (1×1) cell of the unreconstructed face", "r²SCAN+rVV10": 1.45, "RPBE": 1.43, "rev-vdW-DF2": 1.29}, {"member": "8.4 per nm², or 3/4 for each (1×1) cell of the unreconstructed face", "r²SCAN+rVV10": 1.53, "RPBE": 1.48, "rev-vdW-DF2": 1.37}, {"member": "11.2 per nm², or 1 for each (1×1) cell of the unreconstructed face", "r²SCAN+rVV10": 1.54, "RPBE": 1.48, "rev-vdW-DF2": 1.38}, {"member": "16.7 per nm², or 3/2 for each (1×1) cell of the unreconstructed face", "r²SCAN+rVV10": 1.1, "RPBE": 1.12, "rev-vdW-DF2": 1.03}], "agreement": {"margin": 0.03, "all methods": {"on_each_member's_sign": {"agree": 6, "disagree": 0}, "on_each_pair's_order": {"agree": 14, "disagree": 0, "too_close_to_tell": 1}}, "RPBE against r²SCAN+rVV10": {"on_each_member's_sign": {"agree": 6, "disagree": 0}, "on_each_pair's_order": {"agree": 14, "disagree": 0, "too_close_to_tell": 1}, "mean_difference": -0.015, "mean_absolute_difference_as_percent_of_the_mean_size": 2.5, "mean_absolute_difference_in_changes_between_members_as_percent_of_their_mean_size": 7.8}, "rev-vdW-DF2 against r²SCAN+rVV10": {"on_each_member's_sign": {"agree": 6, "disagree": 0}, "on_each_pair's_order": {"agree": 14, "disagree": 0, "too_close_to_tell": 1}, "mean_difference": -0.108, "mean_absolute_difference_as_percent_of_the_mean_size": 9.4, "mean_absolute_difference_in_changes_between_members_as_percent_of_their_mean_size": 12.9}}}, {"quantity": "the energy to take off Cu(g), in eV", "methods_and_checks": ["r²SCAN+rVV10. Each value is one local removal from the lowest structure that a search found, with ligands from within 5 Å. What stays behind was only relaxed, so a value is an upper bound, and can jump by several eV between members with the atom that was within reach and how well its hole heals. All the methods share those structures, so their agreement doesn't make such a jump a trend in etching. None has been checked against a measurement. RPBE and rev-vdW-DF2 are single points on the r²SCAN+rVV10 structures and lattice, and of those only rev-vdW-DF2 has dispersion. The cell keeps the untreated lattice, so a modified layer can be strained. Energies have no zero-point, thermal or spin–orbit terms, and none is a barrier."], "members": [{"member": "1.4 per nm², or 1/8 for each (1×1) cell of the unreconstructed face", "note": "Bonds cut: 7 Cu–Cu and 1 Cu–Cl.", "r²SCAN+rVV10": 4.53, "RPBE": 3.34, "rev-vdW-DF2": 3.93}, {"member": "2.8 per nm², or 1/4 for each (1×1) cell of the unreconstructed face", "note": "Bonds cut: 7 Cu–Cu and 1 Cu–Cl.", "r²SCAN+rVV10": 4.51, "RPBE": 3.29, "rev-vdW-DF2": 3.92}, {"member": "5.6 per nm², or 1/2 for each (1×1) cell of the unreconstructed face", "note": "Bonds cut: 7 Cu–Cu and 1 Cu–Cl.", "r²SCAN+rVV10": 4.65, "RPBE": 3.49, "rev-vdW-DF2": 4.08}, {"member": "8.4 per nm², or 3/4 for each (1×1) cell of the unreconstructed face", "note": "Bonds cut: 7 Cu–Cu and 1 Cu–Cl. With the rest in its lowest known form it would be 4.10 eV in r²SCAN+rVV10.", "r²SCAN+rVV10": 4.26, "RPBE": 3.1, "rev-vdW-DF2": 3.69}, {"member": "11.2 per nm², or 1 for each (1×1) cell of the unreconstructed face", "note": "Bonds cut: 7 Cu–Cu and 3 Cu–Cl.", "r²SCAN+rVV10": 4.52, "RPBE": 3.05, "rev-vdW-DF2": 3.84}, {"member": "16.7 per nm², or 3/2 for each (1×1) cell of the unreconstructed face", "note": "Bonds cut: 5 Cu–Cu and 4 Cu–Cl. Its own record lists a doubt.", "r²SCAN+rVV10": 4.06, "RPBE": 3.01, "rev-vdW-DF2": 3.54}], "agreement": {"margin": 0.03, "all methods": {"on_each_member's_sign": {"agree": 6, "disagree": 0}, "on_each_pair's_order": {"agree": 11, "disagree": 1, "too_close_to_tell": 3}}, "RPBE against r²SCAN+rVV10": {"on_each_member's_sign": {"agree": 6, "disagree": 0}, "on_each_pair's_order": {"agree": 11, "disagree": 1, "too_close_to_tell": 3}, "mean_difference": -1.21, "mean_absolute_difference_as_percent_of_the_mean_size": 27.3, "mean_absolute_difference_in_changes_between_members_as_percent_of_their_mean_size": 61.3}, "rev-vdW-DF2 against r²SCAN+rVV10": {"on_each_member's_sign": {"agree": 6, "disagree": 0}, "on_each_pair's_order": {"agree": 12, "disagree": 0, "too_close_to_tell": 3}, "mean_difference": -0.588, "mean_absolute_difference_as_percent_of_the_mean_size": 13.3, "mean_absolute_difference_in_changes_between_members_as_percent_of_their_mean_size": 24.1}}}, {"quantity": "the energy to take off CuCl(g), in eV", "methods_and_checks": ["r²SCAN+rVV10. Each value is one local removal from the lowest structure that a search found, with ligands from within 5 Å. What stays behind was only relaxed, so a value is an upper bound, and can jump by several eV between members with the atom that was within reach and how well its hole heals. All the methods share those structures, so their agreement doesn't make such a jump a trend in etching. None has been checked against a measurement. RPBE and rev-vdW-DF2 are single points on the r²SCAN+rVV10 structures and lattice, and of those only rev-vdW-DF2 has dispersion. The cell keeps the untreated lattice, so a modified layer can be strained. Energies have no zero-point, thermal or spin–orbit terms, and none is a barrier."], "members": [{"member": "1.4 per nm², or 1/8 for each (1×1) cell of the unreconstructed face", "note": "Bonds cut: 7 Cu–Cu and 1 Cu–Cl. It had 1 of its 1 ligand already.", "r²SCAN+rVV10": 4.43, "RPBE": 2.85, "rev-vdW-DF2": 3.73}, {"member": "2.8 per nm², or 1/4 for each (1×1) cell of the unreconstructed face", "note": "Bonds cut: 7 Cu–Cu and 1 Cu–Cl. It had 1 of its 1 ligand already.", "r²SCAN+rVV10": 4.42, "RPBE": 2.77, "rev-vdW-DF2": 3.72}, {"member": "5.6 per nm², or 1/2 for each (1×1) cell of the unreconstructed face", "note": "Bonds cut: 7 Cu–Cu and 1 Cu–Cl. It had 1 of its 1 ligand already.", "r²SCAN+rVV10": 4.4, "RPBE": 2.75, "rev-vdW-DF2": 3.74}, {"member": "8.4 per nm², or 3/4 for each (1×1) cell of the unreconstructed face", "note": "Bonds cut: 7 Cu–Cu and 2 Cu–Cl. It had 1 of its 1 ligand already.", "r²SCAN+rVV10": 3.65, "RPBE": 1.62, "rev-vdW-DF2": 2.97}, {"member": "11.2 per nm², or 1 for each (1×1) cell of the unreconstructed face", "note": "Bonds cut: 4 Cu–Cu and 3 Cu–Cl. It had 1 of its 1 ligand already.", "r²SCAN+rVV10": 2.92, "RPBE": 1.55, "rev-vdW-DF2": 2.48}, {"member": "16.7 per nm², or 3/2 for each (1×1) cell of the unreconstructed face", "note": "Bonds cut: 3 Cu–Cu and 3 Cu–Cl. It had 1 of its 1 ligand already. Its own record lists a doubt.", "r²SCAN+rVV10": 3.18, "RPBE": 1.48, "rev-vdW-DF2": 2.64}], "agreement": {"margin": 0.03, "all methods": {"on_each_member's_sign": {"agree": 6, "disagree": 0}, "on_each_pair's_order": {"agree": 11, "disagree": 1, "too_close_to_tell": 3}}, "RPBE against r²SCAN+rVV10": {"on_each_member's_sign": {"agree": 6, "disagree": 0}, "on_each_pair's_order": {"agree": 11, "disagree": 1, "too_close_to_tell": 3}, "mean_difference": -1.66, "mean_absolute_difference_as_percent_of_the_mean_size": 43.4, "mean_absolute_difference_in_changes_between_members_as_percent_of_their_mean_size": 30.4}, "rev-vdW-DF2 against r²SCAN+rVV10": {"on_each_member's_sign": {"agree": 6, "disagree": 0}, "on_each_pair's_order": {"agree": 12, "disagree": 0, "too_close_to_tell": 3}, "mean_difference": -0.62, "mean_absolute_difference_as_percent_of_the_mean_size": 16.2, "mean_absolute_difference_in_changes_between_members_as_percent_of_their_mean_size": 15.0}}}, {"quantity": "the energy to take off CuCl₂(g), in eV", "methods_and_checks": ["r²SCAN+rVV10. Each value is one local removal from the lowest structure that a search found, with ligands from within 5 Å. What stays behind was only relaxed, so a value is an upper bound, and can jump by several eV between members with the atom that was within reach and how well its hole heals. All the methods share those structures, so their agreement doesn't make such a jump a trend in etching. None has been checked against a measurement. RPBE and rev-vdW-DF2 are single points on the r²SCAN+rVV10 structures and lattice, and of those only rev-vdW-DF2 has dispersion. The cell keeps the untreated lattice, so a modified layer can be strained. Energies have no zero-point, thermal or spin–orbit terms, and none is a barrier."], "members": [{"member": "2.8 per nm², or 1/4 for each (1×1) cell of the unreconstructed face", "note": "Bonds cut: 7 Cu–Cu and 4 Cu–Cl. It had none of its 2 ligands, and took 2 from other atoms.", "r²SCAN+rVV10": 5.08, "RPBE": 3.17, "rev-vdW-DF2": 4.36}, {"member": "5.6 per nm², or 1/2 for each (1×1) cell of the unreconstructed face", "note": "Bonds cut: 7 Cu–Cu and 3 Cu–Cl. It had 1 of its 2 ligands, and took 1 from other atoms.", "r²SCAN+rVV10": 5.09, "RPBE": 3.14, "rev-vdW-DF2": 4.42}, {"member": "8.4 per nm², or 3/4 for each (1×1) cell of the unreconstructed face", "note": "Bonds cut: 7 Cu–Cu and 3 Cu–Cl. It had 1 of its 2 ligands, and took 1 from other atoms.", "r²SCAN+rVV10": 3.77, "RPBE": 1.13, "rev-vdW-DF2": 3.07}, {"member": "11.2 per nm², or 1 for each (1×1) cell of the unreconstructed face", "note": "Bonds cut: 7 Cu–Cu and 9 Cu–Cl. It had 2 of its 2 ligands, but by the net change it left 2 of those behind, and took 2 from other atoms.", "r²SCAN+rVV10": 1.54, "RPBE": -0.61, "rev-vdW-DF2": 1.14}, {"member": "16.7 per nm², or 3/2 for each (1×1) cell of the unreconstructed face", "note": "Bonds cut: 4 Cu–Cl and 3 Cu–Cu. It had 2 of its 2 ligands already.", "r²SCAN+rVV10": 2.62, "RPBE": 0.82, "rev-vdW-DF2": 2.11}], "agreement": {"margin": 0.03, "all methods": {"on_each_member's_sign": {"agree": 4, "disagree": 1}, "on_each_pair's_order": {"agree": 9, "disagree": 0, "too_close_to_tell": 1}}, "RPBE against r²SCAN+rVV10": {"on_each_member's_sign": {"agree": 4, "disagree": 1}, "on_each_pair's_order": {"agree": 9, "disagree": 0, "too_close_to_tell": 1}, "mean_difference": -2.09, "mean_absolute_difference_as_percent_of_the_mean_size": 57.7, "mean_absolute_difference_in_changes_between_members_as_percent_of_their_mean_size": 20.1}, "rev-vdW-DF2 against r²SCAN+rVV10": {"on_each_member's_sign": {"agree": 5, "disagree": 0}, "on_each_pair's_order": {"agree": 9, "disagree": 0, "too_close_to_tell": 1}, "mean_difference": -0.6, "mean_absolute_difference_as_percent_of_the_mean_size": 16.6, "mean_absolute_difference_in_changes_between_members_as_percent_of_their_mean_size": 8.7}}}]}